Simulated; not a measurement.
{"formula": "Yb3GeO", "space_group": "Pnma", "property": "orbital make-up of the electronic states", "method": {"name": "r²SCAN, with Löwdin's projections of the states", "program": "our DFT code", "known_error": "In our tests on 61 crystals, our DFT code and VASP agreed within 0.05 eV on a centre and 1 point on a share nine times in ten, but another choice of orbitals often changes a share by 10 to 60% of itself, and typically moves a centre by 0.1 eV, or by 0.3 for an early metal's d and 0.7 for a metal's p."}, "notes": ["Our DFT code projects the states on free atoms' orbitals, made orthogonal by Löwdin's method, and our own script averages over energy, so counts and shares are approximate.", "A shell's centre is the mean energy of the middle 80% of its filled states, over all its element's atoms, and its marks are the means around their 10% and 90% points. Its count includes its share of the bonds, so a formally empty shell has one too.", "What a shell has below the lowest energy that is counted, as in the 2s bands of N, O and F, is left out, so its count can be short.", "Energies are from the Fermi level, and states are counted down to −12 eV, or −17 for Ge 4s. A shell may have gaps between its marks, so its centre is a mean and needn't be a level. Weight in a distant band can pull a mark far out, and the centre too.", "Densities of states are of both spins, and are converged to about 5%, except beside narrow peaks and in dips. Those at the Fermi level are averaged over about 0.1 eV, so beside a steep edge they take in its tail.", "The rest of the states lies in shells that aren't named, such as most elements' outer s, or in no orbital, as between the atoms. Most metals' empty p shells aren't projected on, so their neighbours' counts and shares take in part of that weight.", "The d shell of Yb is wide enough to take in part of the neighbours' states, so its weight in the filled states and at the Fermi level can be too high.", "These states are calculated without spin–orbit coupling, which would split Yb 4f.", "The remaining notes are on the crystal's structure and ground state.", "r²SCAN binds trivalent Yb too weakly, by about 0.6 eV for each Yb atom beyond its usual error, and divalent YbCl₂ by 0.4, in our tests against measurement."], "caution": "The crystal's structure or ground state is in some doubt; see the notes after the results.", "structure": {"cell": {"a": 6.594, "b": 9.401, "c": 6.554}, "sites": [["Yb", "4c", 0.0056, 0.25, 0.048], ["Yb", "8d", 0.2108, 0.0244, 0.7105], ["Ge", "4c", 0.4731, 0.25, 0.993], ["O", "4a", 0, 0, 0]], "relaxed_in": "r²SCAN", "starting_structure": "a calculated one from the Materials Project"}, "values": {"filled_shells": {"Yb 5d": {"electrons_per_atom": 1.4, "centre_eV": -3.59, "lower_mark_eV": -8.2, "upper_mark_eV": -0.5}, "Yb 4f": {"electrons_per_atom": 13.8, "centre_eV": -0.32, "lower_mark_eV": -0.4, "upper_mark_eV": -0.2}, "Ge 4s": {"electrons_per_atom": 1.1, "centre_eV": -8.6, "lower_mark_eV": -9.0, "upper_mark_eV": -7.3}, "Ge 4p": {"electrons_per_atom": 3.0, "centre_eV": -2.37, "lower_mark_eV": -3.4, "upper_mark_eV": -1.6}, "O 2p": {"electrons_per_atom": 4.9, "centre_eV": -6.03, "lower_mark_eV": -6.7, "upper_mark_eV": -5.2}}, "states_at_the_fermi_level_per_eV_per_atom": 0.29, "mean_states_per_eV_per_atom_in_ranges_from_the_fermi_level": {"−1.5 to 0 eV": 5.61, "−0.3 to 0 eV": null, "0 to 0.3 eV": 0.14, "0 to 1.5 eV": 0.54}, "shares_at_the_fermi_level_percent": {"Yb 4f": 83, "Yb 5d": 12, "Ge 4p": 3, "O 2p": 1, "the rest": 1}, "states_at_the_fermi_level_per_eV_per_atom_of_its_element": {"Yb 5d": 0.06, "Yb 4f": 0.4, "Ge 4s": 0.002, "Ge 4p": 0.037, "O 2p": 0.014}}, "ground_state": {"method": "r²SCAN", "program": "our DFT code", "energy_above_hull_meV_per_atom": 0, "magnetic_order": "none"}, "notes_on_the_results": {"notes": ["No value is given for the mean density of states from −0.3 to 0 eV, since the k-mesh may be too coarse for it.", "Within 1.5 eV of the Fermi level the density of states, per eV and atom and averaged over about 0.1 eV, is highest (30.17) at −0.30 eV. It stays above half of that from −0.47 to −0.18 eV. Unaveraged, it is under 0.002, as in a gap or a very light band, from about −1.25 to −0.70 eV.", "The remaining notes are on the crystal's structure and ground state.", "r²SCAN puts ytterbium's filled 4f states too high, which often closes a gap. In that functional the crystal's electrons nearly fill whole bands, so the real one may well be a semiconductor."]}, "run_times": {"this_property": ["Our DFT code, r²SCAN single point with density of states (20 atoms, 144 k-points, 700-point k-mesh for the density of states): 2.3 min on 16 vCPUs (AMD EPYC)."]}}